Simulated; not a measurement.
{"material": "Ag(111) on NiGe(011) (MnP structure)", "family": "metal films on silicides and a germanide", "design": {"metal": "Ag(111)", "substrate": "NiGe(011)"}, "interface": "Ag(111) on NiGe(011) (MnP structure)", "metal_structure": "fcc", "model": "A clean film on a clean face, at 0 K. It is strained to a common cell with at least six of its atoms to a layer, and never to a smaller one or a multiple of that, even where the two lattices match, so it usually meets the face at many different sites. The work of adhesion is the work to part them, or twice the metal's surface energy if that is less. The contact angle follows from it by the Young–Dupré equation.", "method": "r²SCAN+rVV10 with PAW at 450 eV, in the DFT code. The learned potential PET-MAD searched for the face's reconstruction and the film's placing, and DFT relaxed the lowest that it found, with the ceramic's lower half held and the film's outer layers rigid. There is no dipole correction. Each material's crystal and surface energy, and an insulator's band edges, were calculated once beforehand, and aren't among this design's timed runs.", "check_against_measurements": {"summary": "No measurement of wetting was found for these crystals, so the values are unchecked. On insulating oxides and halides, the same method's changes were 0.73 J/m² off, against 0.84 for predicting none.", "properties": {}}, "work_of_adhesion_J_per_m2": 1.92, "work_to_part_J_per_m2": 1.92, "work_to_part_before_sides_relax_J_per_m2": 2.11, "work_to_part_by_PET_MAD_J_per_m2": 1.39, "given_back_as_sides_relax_J_per_m2": {"film": 0.14, "ceramic": 0.06}, "contact_angle_degrees": 57, "metal_surface_energy_J_per_m2": 1.24, "ceramic_surface_energy_mean_of_both_faces_J_per_m2": 1.6, "first_layer_above_highest_ceramic_atom_angstrom": 1.97, "first_layer_to_nearest_ceramic_atom": {"Ag–Ge": {"least_angstrom": 2.47, "mean_angstrom": 2.65, "film_atoms": 15, "film_atoms_near_the_least": 13, "near_means_within_angstrom": 0.35}, "Ag–Ni": {"least_angstrom": 2.87, "mean_angstrom": 3.09, "film_atoms": 15, "film_atoms_near_the_least": 11, "near_means_within_angstrom": 0.35}}, "in_the_top_angstrom_of_a_cell_of_the_bare_face": "2 Ge and 2 Ni", "area_angstrom2": 106.9, "film_principal_strains": [0.0034, -0.0121], "angle_as_laid_between_film_shortest_in_plane_bond_and_face_shortest_repeat_degrees": 9.0, "k_mesh": [3, 2, 1], "crystals": ["NiGe is indexed in Pnma, with a = 5.301 Å, b = 3.433 Å, c = 5.782 Å, as DFT relaxed it. It started from the Crystallography Open Database's entry 9008935, which PET-MAD relaxed first."], "structure_relaxed_by_PET_MAD": {"cell_angstrom": [[5.301, 6.724, 0.0], [-10.602, 6.724, 0.0], [0.0, 0.0, 27.887]], "elements": ["Ge", "Ge", "Ge", "Ge", "Ge", "Ge", "Ni", "Ni", "Ni", "Ni", "Ni", "Ni", "Ni", "Ni", "Ni", "Ni", "Ni", "Ni", "Ge", "Ge", "Ge", "Ge", "Ge", "Ge", "Ge", "Ge", "Ge", "Ge", "Ge", "Ge", "Ni", "Ni", "Ni", "Ni", "Ni", "Ni", "Ni", "Ni", "Ni", "Ni", "Ni", "Ni", "Ge", "Ge", "Ge", "Ge", "Ge", "Ge", "Ge", "Ge", "Ge", "Ge", "Ge", "Ge", "Ni", "Ni", "Ni", "Ni", "Ni", "Ni", "Ni", "Ni", "Ni", "Ni", "Ni", "Ni", "Ge", "Ge", "Ge", "Ge", "Ge", "Ge", "Ag", "Ag", "Ag", "Ag", "Ag", "Ag", "Ag", "Ag", "Ag", "Ag", "Ag", "Ag", "Ag", "Ag", "Ag", "Ag", "Ag", "Ag", "Ag", "Ag", "Ag", "Ag", "Ag", "Ag", "Ag", "Ag", "Ag", "Ag", "Ag", "Ag", "Ag", "Ag", "Ag", "Ag", "Ag", "Ag", "Ag", "Ag", "Ag", "Ag", "Ag", "Ag", "Ag", "Ag", "Ag", "Ag", "Ag", "Ag", "Ag", "Ag", "Ag", "Ag", "Ag", "Ag", "Ag", "Ag", "Ag", "Ag", "Ag", "Ag"], "positions_angstrom": [[-6.244, 6.198, 5.501], [4.358, 6.198, 5.501], [-0.943, 6.198, 5.501], [-1.707, 9.56, 5.5], [-7.008, 9.56, 5.5], [-1.707, 2.836, 5.5], [-5.33, 8.204, 6.398], [-0.029, 1.479, 6.398], [-0.029, 8.204, 6.398], [-2.621, 11.566, 6.398], [2.68, 4.841, 6.398], [-2.621, 4.841, 6.398], [-5.375, 4.187, 6.594], [-5.375, 10.911, 6.594], [-0.074, 4.187, 6.594], [-2.576, 7.549, 6.593], [-7.877, 7.549, 6.593], [2.724, 7.549, 6.593], [-9.602, 6.178, 7.316], [1.0, 6.178, 7.316], [-4.301, 6.178, 7.316], [-3.65, 9.54, 7.316], [1.65, 2.815, 7.316], [-3.65, 2.815, 7.316], [-1.036, 7.744, 8.42], [-6.336, 7.744, 8.42], [-1.036, 1.02, 8.42], [-1.615, 11.106, 8.421], [-6.916, 11.106, 8.421], [-1.615, 4.382, 8.421], [-5.272, 9.715, 9.187], [0.029, 2.991, 9.187], [0.029, 9.715, 9.187], [-7.98, 6.353, 9.187], [2.622, 6.353, 9.187], [-2.679, 6.353, 9.187], [-5.312, 5.819, 9.518], [-5.317, 12.537, 9.501], [-0.023, 5.819, 9.514], [-2.622, 9.189, 9.524], [-7.93, 9.18, 9.515], [-2.634, 2.45, 9.514], [-4.239, 7.77, 10.353], [-9.571, 7.766, 10.331], [1.037, 7.765, 10.36], [-3.723, 11.121, 10.375], [1.604, 4.404, 10.331], [-3.686, 4.402, 10.353], [-1.019, 9.429, 11.385], [-6.298, 9.433, 11.36], [-1.025, 2.687, 11.363], [-6.928, 6.046, 11.338], [3.69, 6.052, 11.342], [-1.623, 6.079, 11.371], [-5.261, 11.422, 12.283], [0.046, 4.671, 12.152], [-5.243, 4.692, 12.184], [-2.688, 8.051, 12.228], [-8.0, 8.06, 12.117], [2.606, 8.03, 12.177], [-0.022, 7.43, 12.473], [-5.335, 7.408, 12.406], [-0.032, 0.689, 12.428], [-2.641, 10.776, 12.435], [2.68, 4.045, 12.399], [-2.599, 4.069, 12.445], [-4.374, 9.408, 13.203], [0.949, 2.701, 13.176], [0.982, 9.448, 13.178], [-8.841, 6.116, 13.151], [1.707, 6.037, 13.139], [-3.6, 6.08, 13.184], [2.77, 8.571, 15.064], [4.458, 10.885, 14.856], [1.647, 11.257, 15.286], [-1.176, 11.76, 14.73], [6.188, 13.144, 15.466], [3.422, 13.568, 15.064], [0.539, 14.042, 15.247], [-2.231, 14.488, 14.972], [5.532, 8.144, 15.306], [5.134, 15.77, 15.388], [2.42, 16.271, 15.308], [-0.516, 16.724, 15.272], [7.348, 10.532, 15.298], [1.306, 18.898, 15.51], [9.22, 12.647, 14.608], [3.928, 7.526, 17.544], [5.694, 9.819, 17.598], [2.907, 10.213, 17.577], [0.05, 10.729, 17.63], [7.49, 12.033, 17.689], [4.606, 12.458, 17.618], [1.818, 12.939, 17.614], [-1.035, 13.369, 17.521], [-3.83, 13.861, 17.703], [6.435, 14.748, 17.72], [3.593, 15.143, 17.659], [0.759, 15.62, 17.653], [-2.067, 16.044, 17.607], [2.568, 17.84, 17.708], [-0.335, 18.319, 17.659], [5.222, 6.5, 20.034], [6.989, 8.741, 20.034], [4.162, 9.189, 20.034], [1.335, 9.638, 20.034], [8.756, 10.983, 20.034], [5.929, 11.431, 20.034], [3.102, 11.879, 20.034], [0.275, 12.327, 20.034], [-2.552, 12.776, 20.034], [7.696, 13.672, 20.034], [4.869, 14.121, 20.034], [2.042, 14.569, 20.034], [-0.785, 15.017, 20.034], [3.809, 16.81, 20.034], [0.982, 17.259, 20.034], [2.631, 8.592, 22.387], [4.398, 10.833, 22.387], [1.57, 11.281, 22.387], [-1.256, 11.73, 22.387], [6.165, 13.075, 22.387], [3.338, 13.523, 22.387], [0.51, 13.971, 22.387], [-2.317, 14.419, 22.387], [5.458, 8.143, 22.387], [5.104, 15.764, 22.387], [2.277, 16.213, 22.387], [-0.55, 16.661, 22.387], [7.225, 10.385, 22.387], [1.217, 18.902, 22.387], [8.992, 12.626, 22.387]]}, "structure_relaxed_by_DFT": {"cell_angstrom": [[5.301, 6.724, 0.0], [-10.602, 6.724, 0.0], [0.0, 0.0, 27.887]], "elements": ["Ge", "Ge", "Ge", "Ge", "Ge", "Ge", "Ni", "Ni", "Ni", "Ni", "Ni", "Ni", "Ni", "Ni", "Ni", "Ni", "Ni", "Ni", "Ge", "Ge", "Ge", "Ge", "Ge", "Ge", "Ge", "Ge", "Ge", "Ge", "Ge", "Ge", "Ni", "Ni", "Ni", "Ni", "Ni", "Ni", "Ni", "Ni", "Ni", "Ni", "Ni", "Ni", "Ge", "Ge", "Ge", "Ge", "Ge", "Ge", "Ge", "Ge", "Ge", "Ge", "Ge", "Ge", "Ni", "Ni", "Ni", "Ni", "Ni", "Ni", "Ni", "Ni", "Ni", "Ni", "Ni", "Ni", "Ge", "Ge", "Ge", "Ge", "Ge", "Ge", "Ag", "Ag", "Ag", "Ag", "Ag", "Ag", "Ag", "Ag", "Ag", "Ag", "Ag", "Ag", "Ag", "Ag", "Ag", "Ag", "Ag", "Ag", "Ag", "Ag", "Ag", "Ag", "Ag", "Ag", "Ag", "Ag", "Ag", "Ag", "Ag", "Ag", "Ag", "Ag", "Ag", "Ag", "Ag", "Ag", "Ag", "Ag", "Ag", "Ag", "Ag", "Ag", "Ag", "Ag", "Ag", "Ag", "Ag", "Ag", "Ag", "Ag", "Ag", "Ag", "Ag", "Ag", "Ag", "Ag", "Ag", "Ag", "Ag", "Ag"], "positions_angstrom": [[-6.244, 6.198, 5.501], [4.358, 6.198, 5.501], [-0.943, 6.198, 5.501], [-1.707, 9.56, 5.5], [-7.008, 9.56, 5.5], [-1.707, 2.836, 5.5], [-5.33, 8.204, 6.398], [-0.029, 1.479, 6.398], [-0.029, 8.204, 6.398], [-2.621, 11.566, 6.398], [2.68, 4.841, 6.398], [-2.621, 4.841, 6.398], [-5.375, 4.187, 6.594], [-5.375, 10.911, 6.594], [-0.074, 4.187, 6.594], [-2.576, 7.549, 6.593], [-7.877, 7.549, 6.593], [2.724, 7.549, 6.593], [-9.602, 6.178, 7.316], [1.0, 6.178, 7.316], [-4.301, 6.178, 7.316], [-3.65, 9.54, 7.316], [1.65, 2.815, 7.316], [-3.65, 2.815, 7.316], [-1.036, 7.744, 8.42], [-6.336, 7.744, 8.42], [-1.036, 1.02, 8.42], [-1.615, 11.106, 8.421], [-6.916, 11.106, 8.421], [-1.615, 4.382, 8.421], [-5.272, 9.715, 9.187], [0.029, 2.991, 9.187], [0.029, 9.715, 9.187], [-7.98, 6.353, 9.187], [2.622, 6.353, 9.187], [-2.679, 6.353, 9.187], [-5.315, 5.81, 9.502], [-5.318, 12.53, 9.489], [-0.024, 5.811, 9.502], [-2.621, 9.182, 9.512], [-7.927, 9.174, 9.51], [-2.63, 2.447, 9.503], [-4.238, 7.766, 10.339], [-9.564, 7.76, 10.328], [1.042, 7.762, 10.35], [-3.717, 11.119, 10.368], [1.604, 4.4, 10.334], [-3.693, 4.397, 10.349], [-1.006, 9.411, 11.386], [-6.291, 9.423, 11.358], [-1.007, 2.687, 11.36], [-6.924, 6.036, 11.34], [3.688, 6.041, 11.344], [-1.626, 6.064, 11.37], [-5.26, 11.413, 12.264], [0.044, 4.673, 12.175], [-5.249, 4.675, 12.201], [-2.686, 8.037, 12.216], [-7.99, 8.05, 12.132], [2.622, 8.028, 12.166], [-0.018, 7.415, 12.444], [-5.331, 7.403, 12.381], [-0.03, 0.682, 12.415], [-2.624, 10.766, 12.422], [2.69, 4.031, 12.388], [-2.595, 4.055, 12.416], [-4.369, 9.408, 13.18], [0.953, 2.698, 13.168], [0.998, 9.428, 13.172], [-8.839, 6.104, 13.135], [1.734, 6.037, 13.122], [-3.601, 6.069, 13.169], [2.735, 8.554, 15.084], [4.418, 10.862, 14.857], [1.611, 11.249, 15.259], [-1.218, 11.758, 14.745], [6.148, 13.14, 15.415], [3.407, 13.544, 15.057], [0.511, 14.035, 15.208], [-2.265, 14.462, 15.017], [5.498, 8.131, 15.274], [5.088, 15.772, 15.342], [2.391, 16.256, 15.285], [-0.564, 16.7, 15.213], [7.309, 10.518, 15.277], [1.265, 18.874, 15.459], [9.165, 12.638, 14.709], [3.927, 7.534, 17.519], [5.69, 9.828, 17.535], [2.902, 10.224, 17.525], [0.04, 10.73, 17.568], [7.486, 12.047, 17.615], [4.604, 12.463, 17.569], [1.803, 12.941, 17.549], [-1.042, 13.371, 17.478], [-3.835, 13.857, 17.625], [6.436, 14.759, 17.639], [3.58, 15.139, 17.6], [0.746, 15.628, 17.583], [-2.081, 16.05, 17.556], [2.564, 17.842, 17.637], [-0.344, 18.315, 17.596], [5.231, 6.494, 19.931], [6.998, 8.735, 19.931], [4.171, 9.183, 19.931], [1.344, 9.632, 19.931], [8.765, 10.977, 19.931], [5.938, 11.425, 19.931], [3.111, 11.873, 19.931], [0.284, 12.321, 19.931], [-2.544, 12.77, 19.931], [7.705, 13.666, 19.931], [4.878, 14.115, 19.931], [2.05, 14.563, 19.931], [-0.777, 15.011, 19.931], [3.817, 16.804, 19.931], [0.99, 17.253, 19.931], [2.639, 8.586, 22.284], [4.406, 10.827, 22.284], [1.579, 11.275, 22.284], [-1.248, 11.724, 22.284], [6.173, 13.069, 22.284], [3.346, 13.517, 22.284], [0.519, 13.965, 22.284], [-2.308, 14.413, 22.284], [5.466, 8.137, 22.284], [5.113, 15.758, 22.284], [2.286, 16.207, 22.284], [-0.541, 16.655, 22.284], [7.233, 10.379, 22.284], [1.226, 18.896, 22.284], [9.0, 12.62, 22.284]]}, "run_times": ["search of a film's placings with PET-MAD (132 atoms): 84 s on 16 vCPUs (AMD EPYC).", "r²SCAN+rVV10 relaxation of a slab, 5 runs (60 to 132 atoms): 75 to 375 s each on 16 vCPUs (AMD EPYC, Intel Xeon)."]}